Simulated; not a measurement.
{"film": "amorphous In–Ga–Zn oxide (In:Ga:Zn = 1:4:1)", "defect": "an oxygen vacancy", "method": "Plane-wave PAW DFT in VASP 6.6.1, with the potentials In_d, Ga_d_GW, Zn, O and H, at 450 eV, in a periodic amorphous cell of about 72 metal atoms, made self-consistent at the one k-point (¼, ¼, ¼). Each run begins with a rough one in PBEsol, which in a charged cell gives a BRMIX warning, as it starts from neutral atoms. Every run is a single point at a structure that r²SCAN relaxed in our DFT code, in a cell that a learned potential had quenched. A defect's structure is a minimum from a search about one site. It needn't be the lowest there, nor its charge the stable one. The cell has one defect for about 100 O, and a uniform background cancels any charge. Its O are matched to the perfect film's by the least movement, which also names any vacant site, and a distance from the defect is from the nearest of that site and its H. r²SCAN and LAK are meta-GGAs, and HSE06 is a screened hybrid. A quadrupole coupling, as NMR sees it, is C_Q = eQV_zz/h, where V_zz is the largest principal value in size of the electric field gradient at the nucleus, with the atoms at rest and no spin. η is that tensor's asymmetry, from 0 to 1, and near 1 the sign of C_Q means little. Q is 2.85783 for ²H, −25.58 for ¹⁷O, 772 for ¹¹⁵In, 107 for ⁷¹Ga and 122 for ⁶⁷Zn, in mb (Pyykkö, Mol. Phys. 116, 1328, 2018), the last good to 8%. The cores are frozen, so their polarisation is left out. The atoms described are any H, any hydroxyl's O, the nearest metal to any H on metal and, where electrons are trapped, the nearby metal or pair of metals whose spheres gain most s electrons in r²SCAN. Beside an H, those must also match the metals that hold the electrons in our DFT code. If that leaves no O or no metal, the most changed one is added, which is that within 4 Å whose 1s level the defect moves most, up or down. In, Ga and Zn count as bonded to O within 2.65, 2.35 and 2.5 Å, and to H within 2.45, 2.2 and 2.25, and H to O within 1.3.", "film's_making": "The film is modelled by 8 cubic, periodic and stoichiometric cells of 174 atoms, with no surface and no hydrogen of their own. A learned potential cooled each from a melt, at 10 K/ps from 1,900 to 700 K, at no pressure. r²SCAN relaxed the cells to zero pressure, though a cube keeps a shear stress of about 1 GPa, and aged them: it put a vacancy (neutral, and +2) or a proton at each O, or a hydride beside each metal atom, relaxed, undid that and relaxed again, and kept any form that was over 0.04 eV lower with no O–O or metal–metal bond. A wider search can still find lower ones. A sputtered or ALD film isn't made so, and its structure may differ.", "known_errors": "Against PySCF's r²SCAN with all electrons in 11 small molecules, the gradients at In, Ga and Zn were on average 10 to 12% too small with the usual potentials, and 2 to 4% with semicore ones, which free the next s and p shells. With either they were about 4% too small at O, and 3% too large at H. In four cells of amorphous InGaZnO₄, semicore potentials raised In's by 10%, Ga's by 9% and Zn's by 4%. No value here is corrected for that. In five defects' cells with the usual potentials, a cutoff of 600 eV or four k-points moved an element's in r²SCAN by under 1% on average. No larger cell was tried, and no second code has repeated a film.", "lab_check": "Against seven measured couplings of Zn, Ga and O in crystalline oxides and hydroxides, r²SCAN's median miss was 20%, which misses our bar of 15%, LAK's 20% and HSE06's 18%. r²SCAN's were 20 to 26% too small at three Ga, 43% at the one Zn, and up to 17% too large at three O. With semicore potentials, which we tried afterwards, its median miss was 18%. We found none at In or H, or in a film.", "series": "Quadrupole couplings: oxygen vacancies in amorphous In–Ga–Zn oxide (In:Ga:Zn = 1:4:1)", "cell": {"name": "cell 5, site 144", "atoms_with_no_defect": "In12 Ga48 Zn12 O102", "side_Å": 12.86, "film's_density_g/cm³": 5.53}, "charge": "0", "metals_about_the_vacant_site_in_the_perfect_film": "GaZn2", "atoms_within_4_Å_of_the_defect_or_described_below,_by_their_numbers_in_this_cell,_xyz_in_Å": "the vacant site: 0.00 0.00 0.00; Zn 68: -1.40 0.40 0.15; Ga 21: 0.66 1.08 1.19; Zn 71: -0.20 -1.91 0.02; O 117: 1.60 -2.33 0.45; O 147: -2.33 0.64 -1.56; O 74: -1.43 -2.06 -1.51; O 143: 2.37 0.70 1.69; O 168: 1.05 2.81 0.40; O 109: -2.76 0.24 1.45; O 166: -0.40 1.83 2.55; Ga 40: -1.61 -0.64 -2.65; O 155: 0.49 -0.91 3.01; O 127: 0.01 0.05 -3.29; O 108: -1.42 -2.73 1.47; O 139: -1.88 2.84 0.19; In 7: 2.47 -1.35 2.21; Zn 69: 3.23 -1.64 -0.93; O 103: 2.86 -0.46 -2.38; Ga 54: -2.37 2.44 -1.62; Ga 17: -1.02 -1.93 3.09; O 161: 0.90 -2.89 -2.34; Ga 20: -2.02 1.08 3.08; Ga 52: -0.41 3.89 0.51", "about_this_form": ["The film doesn't go back once this defect is undone, so its changes include a lasting rearrangement."], "nuclei": [{"nucleus": "¹⁷O of atom 161", "is": "the most changed O within 4 Å", "neighbours_(and_how_many_O_each_metal_has)": "Ga at 1.83 Å (4 O), Ga at 1.97 Å (5 O), In at 2.16 Å (5 O)", "from_the_defect_Å": 3.82, "in_the_perfect_film": "Ga at 1.85 Å (4 O), Zn at 1.97 Å (4 O), Ga at 2.09 Å (5 O), In at 2.21 Å (5 O)", "moved_from_there_Å": 0.13, "in_the_perfect_film_in_r²SCAN": {"C_Q_MHz": 2.67, "η": 0.29}, "C_Q_MHz": {"r²SCAN": 4.33, "LAK": 4.14, "HSE06": 4.47}, "η": {"r²SCAN": 0.41, "LAK": 0.41, "HSE06": 0.39}}, {"nucleus": "⁶⁷Zn of atom 68", "is": "a metal with a share of the trapped electrons", "neighbours": "O at 1.89, 1.96 and 2.49 Å; nearest metal Ga at 2.40 Å", "from_the_defect_Å": 1.46, "in_the_perfect_film": "O at 1.89, 1.98, 2.09, 2.22 and 2.22 Å; nearest metal Zn at 2.75 Å", "moved_from_there_Å": 1.24, "s_electrons_gained_in_r²SCAN": 0.17, "in_the_perfect_film_in_r²SCAN": {"C_Q_MHz": -21.4, "η": 0.49}, "C_Q_MHz": {"r²SCAN": 43.2, "LAK": 44.1, "HSE06": 44.4}, "η": {"r²SCAN": 0.3, "LAK": 0.32, "HSE06": 0.33}}, {"nucleus": "⁷¹Ga of atom 21", "is": "a metal with a share of the trapped electrons", "neighbours": "O at 1.83, 1.88 and 1.94 Å; nearest metal Zn at 2.40 Å", "from_the_defect_Å": 1.74, "in_the_perfect_film": "O at 1.81, 1.82, 1.84 and 1.90 Å; nearest metal Ga at 3.04 Å", "moved_from_there_Å": 0.12, "s_electrons_gained_in_r²SCAN": 0.08, "in_the_perfect_film_in_r²SCAN": {"C_Q_MHz": 16.9, "η": 0.41}, "C_Q_MHz": {"r²SCAN": -19.8, "LAK": -20.6, "HSE06": -20.3}, "η": {"r²SCAN": 0.86, "LAK": 0.88, "HSE06": 0.88}}], "other_atoms_within_4_Å": {"columns": "the atom (and its neighbours), its distance from the defect in Å, C_Q in MHz in the perfect film in r²SCAN, the same here in r²SCAN, LAK and HSE06, and η here in r²SCAN", "rows": ["Zn 71 (3 O, was 4 O) 1.92 41.8 -29.3 -29.6 -30.2 0.91", "O 117 (In2Zn2, was In2Zn) 2.86 4.84 -3.33 -3.15 -3.48 0.79", "O 147 (Ga2Zn) 2.87 5.15 4.62 4.35 4.75 0.79", "O 74 (Ga2Zn, was Ga2Zn2) 2.92 3.81 4.94 4.58 5.10 0.07", "O 143 (InGa2) 2.99 4.82 -4.99 -4.73 -5.11 0.95", "O 168 (InGa2) 3.03 5.17 5.20 4.79 5.45 0.11", "O 109 (Ga2Zn) 3.13 6.15 5.76 5.47 5.89 0.77", "O 166 (InGa2) 3.16 6.22 5.96 5.66 6.13 0.23", "Ga 40 (4 O) 3.17 -16.9 14.3 14.3 14.7 0.71", "O 155 (InGaZn) 3.18 4.15 3.83 3.68 3.92 0.56", "O 127 (InGa2) 3.29 6.12 6.04 5.65 6.26 0.18", "O 108 (Ga2Zn) 3.40 5.71 5.87 5.44 6.06 0.76", "O 139 (InGa2Zn, was InGa2) 3.41 5.15 4.00 3.79 4.13 0.23", "In 7 (6 O) 3.58 -141 -116 -113 -119 0.23", "Zn 69 (4 O) 3.74 28.9 -27.3 -27.5 -28.6 0.92", "O 103 (InGaZn) 3.75 5.15 5.27 4.95 5.42 0.52", "Ga 54 (4 O) 3.77 -21.1 -24.3 -24.2 -25.3 0.94", "Ga 17 (4 O) 3.79 -14.8 10.0 10.1 10.4 0.66", "Ga 20 (5 O) 3.84 13.2 -10.7 -10.8 -11.1 0.63", "Ga 52 (4 O) 3.94 17.5 17.5 17.5 18.0 0.16"]}, "run_times": ["r²SCAN ground state, with core levels and field gradients, in VASP, 2 runs (173 to 174 atoms): 490 to 600 s each on 16 vCPUs (Intel Xeon).", "LAK ground state, with core levels and field gradients, in VASP (173 atoms): 1,037 s on 16 vCPUs (AMD EPYC).", "HSE06 ground state, with core levels and field gradients, in VASP (173 atoms): 3,559 s on 16 vCPUs (AMD EPYC)."]}